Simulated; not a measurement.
{"series": "A molecule breaks one of its bonds on a bare surface (the surface: bare NiSi(010), in the setting Pnma, whose b is the shortest axis)", "what_changes": "the etchant", "about": "These values are gathered from the members' own records, and the series may have further members that aren't given here. A pair of members is compared in the methods that have both. The methods disagree on it if two put it in opposite orders, each by more than any stated margin, and it's otherwise too close to tell if one is within that margin. Signs are counted likewise. A percentage is null where the mean size is within the margin. Agreement between methods doesn't show that they're right.", "quantities": [{"quantity": "the barrier from the lowest earlier minimum on the surface to the saddle, in eV", "methods_and_checks": ["Plane-wave PAW DFT on slabs in the DFT code, with no zero-point terms. A learned potential proposed the structures, r²SCAN+rVV10 converged them, and any other method is a single point on those. This sort of step hasn't been checked against measurements. Where 17 saddles from the same search were set against experiments, mostly for small molecules on silicon and metals, r²SCAN+rVV10's energy from the gas was off by 0.38 eV on average (70% of their mean size), and too low in 16. In a related check of 14 measured bonds of H, O, Cl and I atoms to metals, r²SCAN+rVV10 overbound by a mean 12% (28% in the four with a halogen), where RPBE erred by 5%. RPBE has no dispersion term, so can put a state that dispersion binds, as it does a large adsorbed molecule, far too high. The methods' agreement is therefore also counted without it."], "members": [{"member": "CCl₄", "note": "Its own record lists a doubt. Its path leads to CCl₂ (on 2 Ni) + 2 Cl (each on 1 Si), in a form 1.40 eV above the lowest product found in r²SCAN+rVV10. The barrier to that one wasn't calculated.", "r²SCAN+rVV10": 0.12, "rev-vdW-DF2": 0.12, "RPBE": 0.11}, {"member": "CF₄", "note": "Its own record lists a doubt. Its path leads to CF₃ (on 1 Ni) + F (on 1 Si), in a form 0.87 eV above the lowest product found in r²SCAN+rVV10. The barrier to that one wasn't calculated.", "r²SCAN+rVV10": 1.16, "rev-vdW-DF2": 1.09, "RPBE": 1.31}, {"member": "CHF₃", "note": "Its own record lists a doubt.", "r²SCAN+rVV10": 0.78, "rev-vdW-DF2": 0.75, "RPBE": 0.99}, {"member": "CH₃Cl", "note": "Its own record lists a doubt.", "r²SCAN+rVV10": 0.77, "rev-vdW-DF2": 0.72, "RPBE": 0.9}, {"member": "CH₃F", "note": "Its own record lists a doubt. Its path leads to CH₃ (on 2 Ni) + F (on 1 Si), in a form 1.32 eV above the lowest product found in r²SCAN+rVV10. The barrier to that one wasn't calculated.", "r²SCAN+rVV10": 0.55, "rev-vdW-DF2": 0.49, "RPBE": 0.65}, {"member": "ClF₃", "note": "A path with no barrier was found."}, {"member": "Cl₂", "note": "A path with no barrier was found."}, {"member": "HBr", "note": "A path with no barrier was found."}, {"member": "HCl", "note": "Its own record lists a doubt. Its path leads to Cl (on 2 Ni) + H (on 1 Si), in a form 0.71 eV above the lowest product found in r²SCAN+rVV10. The barrier to that one wasn't calculated.", "r²SCAN+rVV10": 0.0, "rev-vdW-DF2": 0.0, "RPBE": 0.01}, {"member": "HF", "note": "A path with no barrier was found."}, {"member": "NF₃", "note": "Its own record lists a doubt.", "r²SCAN+rVV10": 0.16, "rev-vdW-DF2": 0.0, "RPBE": 0.09}, {"member": "SF₆", "note": "Its own record lists a doubt.", "r²SCAN+rVV10": 0.39, "rev-vdW-DF2": 0.1, "RPBE": 0.28}, {"member": "XeF₂", "note": "A path with no barrier was found."}], "agreement": {"margin": 0.03, "all methods but RPBE": {"on_each_member's_sign": {"agree": 6, "disagree": 0, "too_close_to_tell": 2}, "on_each_pair's_order": {"agree": 24, "disagree": 1, "too_close_to_tell": 3}}, "all methods": {"on_each_member's_sign": {"agree": 6, "disagree": 0, "too_close_to_tell": 2}, "on_each_pair's_order": {"agree": 24, "disagree": 1, "too_close_to_tell": 3}}, "rev-vdW-DF2 against r²SCAN+rVV10": {"on_each_member's_sign": {"agree": 6, "disagree": 0, "too_close_to_tell": 2}, "on_each_pair's_order": {"agree": 24, "disagree": 1, "too_close_to_tell": 3}, "mean_difference": -0.0825, "mean_absolute_difference_as_percent_of_the_mean_size": 16.8, "mean_absolute_difference_in_changes_between_members_as_percent_of_their_mean_size": 22.1}, "RPBE against r²SCAN+rVV10": {"on_each_member's_sign": {"agree": 7, "disagree": 0, "too_close_to_tell": 1}, "on_each_pair's_order": {"agree": 26, "disagree": 0, "too_close_to_tell": 2}, "mean_difference": 0.0513, "mean_absolute_difference_as_percent_of_the_mean_size": 20.1, "mean_absolute_difference_in_changes_between_members_as_percent_of_their_mean_size": 28.7}}}, {"quantity": "the largest rise on the whole way from the reactants to the products, any desorption included, in eV", "methods_and_checks": ["Plane-wave PAW DFT on slabs in the DFT code, with no zero-point terms. A learned potential proposed the structures, r²SCAN+rVV10 converged them, and any other method is a single point on those. This sort of step hasn't been checked against measurements. Where 17 saddles from the same search were set against experiments, mostly for small molecules on silicon and metals, r²SCAN+rVV10's energy from the gas was off by 0.38 eV on average (70% of their mean size), and too low in 16. In a related check of 14 measured bonds of H, O, Cl and I atoms to metals, r²SCAN+rVV10 overbound by a mean 12% (28% in the four with a halogen), where RPBE erred by 5%. RPBE has no dispersion term, so can put a state that dispersion binds, as it does a large adsorbed molecule, far too high. The methods' agreement is therefore also counted without it."], "members": [{"member": "CCl₄", "note": "Its own record lists a doubt. Its path leads to CCl₂ (on 2 Ni) + 2 Cl (each on 1 Si), in a form 1.40 eV above the lowest product found in r²SCAN+rVV10. The barrier to that one wasn't calculated.", "r²SCAN+rVV10": 0.12, "rev-vdW-DF2": 0.12, "RPBE": 0.38}, {"member": "CF₄", "note": "Its own record lists a doubt. Its path leads to CF₃ (on 1 Ni) + F (on 1 Si), in a form 0.87 eV above the lowest product found in r²SCAN+rVV10. The barrier to that one wasn't calculated.", "r²SCAN+rVV10": 1.16, "rev-vdW-DF2": 1.09, "RPBE": 1.42}, {"member": "CHF₃", "note": "Its own record lists a doubt.", "r²SCAN+rVV10": 0.78, "rev-vdW-DF2": 0.75, "RPBE": 1.15}, {"member": "CH₃Cl", "note": "Its own record lists a doubt.", "r²SCAN+rVV10": 0.77, "rev-vdW-DF2": 0.72, "RPBE": 0.97}, {"member": "CH₃F", "note": "Its own record lists a doubt. Its path leads to CH₃ (on 2 Ni) + F (on 1 Si), in a form 1.32 eV above the lowest product found in r²SCAN+rVV10. The barrier to that one wasn't calculated.", "r²SCAN+rVV10": 0.55, "rev-vdW-DF2": 0.49, "RPBE": 0.79}, {"member": "ClF₃", "note": "No saddle was found. Its own record lists a doubt.", "r²SCAN+rVV10": 0.0}, {"member": "Cl₂", "note": "No saddle was found. Its own record lists a doubt.", "r²SCAN+rVV10": 0.0}, {"member": "HBr", "note": "A path with no barrier was found. The rise from the adsorbed complex is unknown."}, {"member": "HCl", "note": "Its own record lists a doubt. Its path leads to Cl (on 2 Ni) + H (on 1 Si), in a form 0.71 eV above the lowest product found in r²SCAN+rVV10. The barrier to that one wasn't calculated.", "r²SCAN+rVV10": 0.0, "rev-vdW-DF2": 0.0, "RPBE": 0.1}, {"member": "HF", "note": "A path with no barrier was found. The rise from the adsorbed complex is unknown."}, {"member": "NF₃", "note": "Its own record lists a doubt.", "r²SCAN+rVV10": 0.16, "rev-vdW-DF2": 0.0, "RPBE": 0.37}, {"member": "SF₆", "note": "Its own record lists a doubt.", "r²SCAN+rVV10": 0.39, "rev-vdW-DF2": 0.1, "RPBE": 0.43}, {"member": "XeF₂", "note": "No saddle was found. Its own record lists a doubt.", "r²SCAN+rVV10": 0.0}], "agreement": {"margin": 0.03, "all methods but RPBE": {"on_each_member's_sign": {"agree": 6, "disagree": 0, "too_close_to_tell": 2}, "on_each_pair's_order": {"agree": 24, "disagree": 1, "too_close_to_tell": 3}}, "all methods": {"on_each_member's_sign": {"agree": 6, "disagree": 0, "too_close_to_tell": 2}, "on_each_pair's_order": {"agree": 24, "disagree": 1, "too_close_to_tell": 3}}, "rev-vdW-DF2 against r²SCAN+rVV10": {"on_each_member's_sign": {"agree": 6, "disagree": 0, "too_close_to_tell": 2}, "on_each_pair's_order": {"agree": 24, "disagree": 1, "too_close_to_tell": 3}, "mean_difference": -0.0825, "mean_absolute_difference_as_percent_of_the_mean_size": 16.8, "mean_absolute_difference_in_changes_between_members_as_percent_of_their_mean_size": 22.1}, "RPBE against r²SCAN+rVV10": {"on_each_member's_sign": {"agree": 7, "disagree": 0, "too_close_to_tell": 1}, "on_each_pair's_order": {"agree": 26, "disagree": 0, "too_close_to_tell": 2}, "mean_difference": 0.21, "mean_absolute_difference_as_percent_of_the_mean_size": 42.7, "mean_absolute_difference_in_changes_between_members_as_percent_of_their_mean_size": 24.8}}}, {"quantity": "the saddle's energy from the gas, in eV", "methods_and_checks": ["Plane-wave PAW DFT on slabs in the DFT code, with no zero-point terms. A learned potential proposed the structures, r²SCAN+rVV10 converged them, and any other method is a single point on those. This sort of step hasn't been checked against measurements. Where 17 saddles from the same search were set against experiments, mostly for small molecules on silicon and metals, r²SCAN+rVV10's energy from the gas was off by 0.38 eV on average (70% of their mean size), and too low in 16. In a related check of 14 measured bonds of H, O, Cl and I atoms to metals, r²SCAN+rVV10 overbound by a mean 12% (28% in the four with a halogen), where RPBE erred by 5%. RPBE has no dispersion term, so can put a state that dispersion binds, as it does a large adsorbed molecule, far too high. The methods' agreement is therefore also counted without it."], "members": [{"member": "CCl₄", "note": "Its own record lists a doubt. Its path leads to CCl₂ (on 2 Ni) + 2 Cl (each on 1 Si), in a form 1.40 eV above the lowest product found in r²SCAN+rVV10. The barrier to that one wasn't calculated.", "r²SCAN+rVV10": -0.64, "rev-vdW-DF2": -0.5, "RPBE": 0.38}, {"member": "CF₄", "note": "Its own record lists a doubt. Its path leads to CF₃ (on 1 Ni) + F (on 1 Si), in a form 0.87 eV above the lowest product found in r²SCAN+rVV10. The barrier to that one wasn't calculated.", "r²SCAN+rVV10": 0.97, "rev-vdW-DF2": 0.96, "RPBE": 1.42}, {"member": "CHF₃", "note": "Its own record lists a doubt.", "r²SCAN+rVV10": 0.51, "rev-vdW-DF2": 0.58, "RPBE": 1.15}, {"member": "CH₃Cl", "note": "Its own record lists a doubt.", "r²SCAN+rVV10": 0.18, "rev-vdW-DF2": 0.26, "RPBE": 0.97}, {"member": "CH₃F", "note": "Its own record lists a doubt. Its path leads to CH₃ (on 2 Ni) + F (on 1 Si), in a form 1.32 eV above the lowest product found in r²SCAN+rVV10. The barrier to that one wasn't calculated.", "r²SCAN+rVV10": 0.19, "rev-vdW-DF2": 0.27, "RPBE": 0.79}, {"member": "ClF₃", "note": "A path with no barrier was found."}, {"member": "Cl₂", "note": "A path with no barrier was found."}, {"member": "HBr", "note": "A path with no barrier was found."}, {"member": "HCl", "note": "Its own record lists a doubt. Its path leads to Cl (on 2 Ni) + H (on 1 Si), in a form 0.71 eV above the lowest product found in r²SCAN+rVV10. The barrier to that one wasn't calculated.", "r²SCAN+rVV10": -0.41, "rev-vdW-DF2": -0.32, "RPBE": 0.1}, {"member": "HF", "note": "A path with no barrier was found."}, {"member": "NF₃", "note": "Its own record lists a doubt.", "r²SCAN+rVV10": -0.29, "rev-vdW-DF2": -0.26, "RPBE": 0.37}, {"member": "SF₆", "note": "Its own record lists a doubt.", "r²SCAN+rVV10": 0.13, "rev-vdW-DF2": -0.09, "RPBE": 0.43}, {"member": "XeF₂", "note": "A path with no barrier was found."}], "agreement": {"margin": 0.03, "all methods but RPBE": {"on_each_member's_sign": {"agree": 7, "disagree": 1}, "on_each_pair's_order": {"agree": 27, "disagree": 0, "too_close_to_tell": 1}}, "all methods": {"on_each_member's_sign": {"agree": 4, "disagree": 4}, "on_each_pair's_order": {"agree": 25, "disagree": 1, "too_close_to_tell": 2}}, "rev-vdW-DF2 against r²SCAN+rVV10": {"on_each_member's_sign": {"agree": 7, "disagree": 1}, "on_each_pair's_order": {"agree": 27, "disagree": 0, "too_close_to_tell": 1}, "mean_difference": 0.0325, "mean_absolute_difference_as_percent_of_the_mean_size": 21.7, "mean_absolute_difference_in_changes_between_members_as_percent_of_their_mean_size": 18.3}, "RPBE against r²SCAN+rVV10": {"on_each_member's_sign": {"agree": 5, "disagree": 3}, "on_each_pair's_order": {"agree": 25, "disagree": 1, "too_close_to_tell": 2}, "mean_difference": 0.621, "mean_absolute_difference_as_percent_of_the_mean_size": 149.7, "mean_absolute_difference_in_changes_between_members_as_percent_of_their_mean_size": 41.6}}}, {"quantity": "the adsorption energy, in eV"}, {"quantity": "the reaction energy, in eV", "methods_and_checks": ["Plane-wave PAW DFT on slabs in the DFT code, with no zero-point terms. A learned potential proposed the structures, r²SCAN+rVV10 converged them, and any other method is a single point on those. This sort of step hasn't been checked against measurements. Where 17 saddles from the same search were set against experiments, mostly for small molecules on silicon and metals, r²SCAN+rVV10's energy from the gas was off by 0.38 eV on average (70% of their mean size), and too low in 16. In a related check of 14 measured bonds of H, O, Cl and I atoms to metals, r²SCAN+rVV10 overbound by a mean 12% (28% in the four with a halogen), where RPBE erred by 5%. RPBE has no dispersion term, so can put a state that dispersion binds, as it does a large adsorbed molecule, far too high. The methods' agreement is therefore also counted without it. A member's note names its product. In a plain one just one of the gas's bonds has parted, no halogen has taken the site of one of the surface's anions, and no two of those have bonded. A product that has reacted further can lie far lower, and so doesn't compare with plain ones."], "members": [{"member": "CCl₄", "note": "Its own record lists a doubt. Its path ends as CCl₂ (on 2 Ni) + 2 Cl (each on 1 Si), where the CCl₂ is held only through its Cl, with no bond from its C to the surface. It's to the lowest product found, which is at another bond or site than the path. The path's own is -2.41 eV in r²SCAN+rVV10. The lowest product found with no other bond of the gas parted is CCl₃ (on 1 Ni and 1 Si) + Cl (on 1 Si).", "r²SCAN+rVV10": -3.81, "rev-vdW-DF2": -3.36, "RPBE": -2.23}, {"member": "CF₄", "note": "Its own record lists a doubt. Its path ends as CF₃ (on 1 Ni) + F (on 1 Si). It's to the lowest product found, which is at another bond or site than the path. The path's own is -1.77 eV in r²SCAN+rVV10. The lowest product found with no other bond of the gas parted is CF₃ (on 1 Si) + F (on 1 Si).", "r²SCAN+rVV10": -2.64, "rev-vdW-DF2": -2.34, "RPBE": -1.75}, {"member": "CHF₃", "note": "Its own record lists a doubt. Its path ends as CHF₂ (on 1 Si) + F (on 1 Si). It's to the lowest product found. The path's own is -2.50 eV in r²SCAN+rVV10. The lowest product found with no other bond of the gas parted is another form of CHF₂ (on 1 Si) + F (on 1 Si).", "r²SCAN+rVV10": -2.6, "rev-vdW-DF2": -2.28, "RPBE": -1.72}, {"member": "CH₃Cl", "note": "Its own record lists a doubt. Its path ends as CH₃ (on 1 Si) + Cl (on 1 Si).", "r²SCAN+rVV10": -3.05, "rev-vdW-DF2": -2.68, "RPBE": -2.11}, {"member": "CH₃F", "note": "Its own record lists a doubt. Its path ends as CH₃ (on 2 Ni) + F (on 1 Si). It's to the lowest product found, which is at another bond or site than the path. The path's own is -2.25 eV in r²SCAN+rVV10. The lowest product found with no other bond of the gas parted is CH₃ (on 1 Si) + F (on 1 Si).", "r²SCAN+rVV10": -3.57, "rev-vdW-DF2": -3.14, "RPBE": -2.63}, {"member": "ClF₃", "note": "Its own record lists a doubt. Its path ends as Cl (on 1 Si) + 2 F (each on 1 Si) + F (on 2 Ni). That has reacted further, for -12.10 eV in r²SCAN+rVV10, and the value is to the lowest product found that hasn't. The lowest product found with no other bond of the gas parted is ClF₂ (on 1 Ni and 1 Si) + F (on 1 Si). At another site the product's fragments didn't hold, but parted further as DFT relaxed them, for a reaction energy of -13.47 eV in r²SCAN+rVV10.", "r²SCAN+rVV10": -6.92, "rev-vdW-DF2": -6.38, "RPBE": -5.6}, {"member": "Cl₂", "note": "Its own record lists a doubt. Its path ends as Cl (on 1 Si) + Cl (on 2 Ni). It's to the lowest product found, which is at another bond or site than the path. The path's own is -4.50 eV in r²SCAN+rVV10. The lowest product found is 2 Cl (each on 1 Si).", "r²SCAN+rVV10": -5.18, "rev-vdW-DF2": -4.67, "RPBE": -4.15}, {"member": "HBr", "note": "Its own record lists a doubt. Its path ends as Br (on 2 Ni and 1 Si) + H (on 1 Si). It's to the lowest product found, which is at another bond or site than the path. The path's own is -1.97 eV in r²SCAN+rVV10. The lowest product found is Br (on 1 Si) + H (on 1 Si).", "r²SCAN+rVV10": -2.36, "rev-vdW-DF2": -2.08, "RPBE": -1.68}, {"member": "HCl", "note": "Its own record lists a doubt. Its path ends as Cl (on 2 Ni) + H (on 1 Si). It's to the lowest product found, which is at another bond or site than the path. The path's own is -1.58 eV in r²SCAN+rVV10. The lowest product found is Cl (on 1 Si) + H (on 1 Si).", "r²SCAN+rVV10": -2.29, "rev-vdW-DF2": -1.98, "RPBE": -1.58}, {"member": "HF", "note": "Its own record lists a doubt. Its path ends as F (on 1 Si) + H (on 1 Si).", "r²SCAN+rVV10": -2.55, "rev-vdW-DF2": -2.2, "RPBE": -1.88}, {"member": "NF₃", "note": "Its own record lists a doubt. Its path ends as F (on 1 Si) + NF₂ (on 1 Si). It's to the lowest product found, which is at another bond or site than the path. The path's own is -4.69 eV in r²SCAN+rVV10. The lowest product found with no other bond of the gas parted is another form of F (on 1 Si) + NF₂ (on 1 Si).", "r²SCAN+rVV10": -4.74, "rev-vdW-DF2": -4.32, "RPBE": -3.68}, {"member": "SF₆", "note": "Its own record lists a doubt. Its path ends as 2 F (each on 1 Si) + SF₄ (on 1 Ni), where the SF₄ is held only through its F, with no bond from its S to the surface. That has reacted further, for -5.11 eV in r²SCAN+rVV10, and the value is to the lowest product found that hasn't. The lowest product found with no other bond of the gas parted is F (on 1 Si) + SF₅ (on 1 Si).", "r²SCAN+rVV10": -3.48, "rev-vdW-DF2": -3.39, "RPBE": -2.68}, {"member": "XeF₂", "note": "Its own record lists a doubt. Its path ends as 2 F (each on 1 Si) + Xe (resting on 1 Ni). That has reacted further, for -8.26 eV in r²SCAN+rVV10, and the value is to the lowest product found that hasn't. The lowest product found with no other bond of the gas parted is F (on 1 Si) + XeF (on 1 Si).", "r²SCAN+rVV10": -4.08, "rev-vdW-DF2": -3.66, "RPBE": -3.15}], "agreement": {"margin": 0.03, "all methods but RPBE": {"on_each_member's_sign": {"agree": 13, "disagree": 0}, "on_each_pair's_order": {"agree": 76, "disagree": 1, "too_close_to_tell": 1}}, "all methods": {"on_each_member's_sign": {"agree": 13, "disagree": 0}, "on_each_pair's_order": {"agree": 72, "disagree": 5, "too_close_to_tell": 1}}, "rev-vdW-DF2 against r²SCAN+rVV10": {"on_each_member's_sign": {"agree": 13, "disagree": 0}, "on_each_pair's_order": {"agree": 76, "disagree": 1, "too_close_to_tell": 1}, "mean_difference": 0.368, "mean_absolute_difference_as_percent_of_the_mean_size": 10.1, "mean_absolute_difference_in_changes_between_members_as_percent_of_their_mean_size": 8.8}, "RPBE against r²SCAN+rVV10": {"on_each_member's_sign": {"agree": 13, "disagree": 0}, "on_each_pair's_order": {"agree": 72, "disagree": 5, "too_close_to_tell": 1}, "mean_difference": 0.956, "mean_absolute_difference_as_percent_of_the_mean_size": 26.3, "mean_absolute_difference_in_changes_between_members_as_percent_of_their_mean_size": 18.8}}}]}